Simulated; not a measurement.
{"formula": "AlCrV2O6", "space_group": "R3", "property": "spontaneous polarisation and its reversal", "method": {"name": "r²SCAN+U (U = 1 eV on Cr and 1 eV on V), by the Berry phase along a path from a relaxed non-polar structure, at 0 K", "program": "The DFT code, with our own scripts for that structure, the path, the branch and the barrier", "known_error": "In our tests on 22 ferroelectric phases, the polarisation at 0 K was typically 28% from the one measured at finite temperature and usually too high, by half or more in all five with barriers under 5 meV per atom. At worst it was 6.6 times the measured one in SrBi₂Ta₂O₉ and 3.5 times in Sn₂P₂S₆, or 1.9 and 2.3 times other published values, which we took up only after seeing those misses. No measurement tests the barrier or the field."}, "notes": ["The polarisation is the change from the reference, a non-polar structure halfway to the reversed crystal, on the one branch that the Berry phase follows over 10 points of a path from there to the crystal, which are interpolated and not relaxed. It is the charge that this route carries, and one that moves other atoms, or turns whole molecules, can give another size or the opposite sign.", "The shifts of the crystal's sites run from the reference to the crystal, and are measured from the mean of the O atoms.", "References were sought only in the crystal's primitive cell. An antipolar order that needs a larger cell wasn't tried, and could lie far lower, even below the crystal.", "The remaining notes are on the crystal's structure and ground state.", "In our tests on oxides, the gap in r²SCAN with a U missed measured ones by 0.5 eV on average, and was about as often too wide as too narrow.", "r²SCAN+U can choose the wrong magnetic order, or give one to a crystal that really has none."], "caution": "Some of these results are doubtful; see the notes after them.", "structure": {"cell": {"a": 4.967, "c": 13.514}, "sites": [["Al", "3a", 0, 0, 0], ["Cr", "3a", 0, 0, 0.4971], ["V", "3a", 0, 0, 0.2954], ["V", "3a", 0, 0, 0.7969], ["O", "9b", 0.0333, 0.6871, 0.0651], ["O", "9b", 0.0413, 0.3627, 0.5688]], "relaxed_in": "r²SCAN+U (U = 1 eV on Cr and 1 eV on V)", "starting_structure": "a calculated one from the Alexandria database"}, "values": {"spontaneous_polarisation_μC_per_cm2": 110, "switching_barrier_upper_bound_meV_per_atom": 222, "polar_well_depth_upper_bound_meV_per_atom": null, "ideal_switching_field_upper_bound_MV_per_cm": null, "its_components_along_the_axes_μC_per_cm2": {"c": 110}, "quanta_between_branches_μC_per_cm2": {"c": 225}, "shifts_along_the_polarisation_Å": {"Al": 0.22, "Cr": 0.18, "V1": 1.53, "V2": 0.16, "O1": -0.1, "O2": 0.1}, "reference_band_gap_eV": 1.32, "reference_energy_above_the_crystal_meV_per_atom": null, "reference_structure": {"space_group": "R-3", "cell": {"a": 5.053, "c": 13.485}, "sites": [["Al", "3a", 0, 0, 0], ["Cr", "3b", 0, 0, 0.5], ["V", "6c", 0, 0, 0.1984], ["O", "18f", 0.0229, 0.3053, 0.0892]]}}, "ground_state": {"method": "r²SCAN+U", "program": "dft", "energy_above_hull_meV_per_atom": 27, "magnetic_order": "ferrimagnetic"}, "notes_on_the_results": {"notes": ["Those differ slightly, which adds to the error of any difference between the runs, and can by itself fail a check.", "Relaxed with its symmetry held, the reference came out 64.8 meV per atom above the crystal. It is given with its own axes, origin and order of sites.", "The path has a hump, 46% of the way from the crystal to the reference. It may be far smaller or absent on a better path, and another route could be easier. Without the hump, the barrier would be the reference's own height.", "The ideal field, which is too unsure to be given as a value, came out as at most 96.2 MV/cm, from the path's steepest slope of the energy against the polarisation, with the whole crystal turning over at once. Real crystals switch at far lower fields, by moving the walls between domains, if they don't break down first.", "The path has a gap at every point that was calculated.", "Another reference, in space group R32, lies 299 meV per atom above the crystal. Its unrelaxed path's barrier is 299 meV per atom. By that route the polarisation would be 115 μC/cm² along −c, since other atoms end in other places, and so more or less charge is carried across the crystal.", "With a U this crystal's electrons have several states, which weren't searched again in the reference. That could therefore lie lower, so its energy, the well's depth and the field aren't given as values. Where a reference slides back into the crystal, it is relaxed again from a symmetric filling of the orbitals, which can leave it tens of meV per atom too high."]}, "run_times": {"this_property": ["r²SCAN+U relaxation, 2 runs (10 atoms, 98 k-points, spin-polarised): 19 s (6 steps) and 23 s (9 steps) on 4 vCPUs (Intel Xeon).", "r²SCAN+U relaxation (10 atoms, 6×6×6 k-mesh, spin-polarised, 2 steps): 7 s on 16 vCPUs (AMD EPYC).", "r²SCAN+U single point (10 atoms, 432 k-points, spin-polarised): 23 s on 16 vCPUs (Intel Xeon).", "r²SCAN+U single point (10 atoms, 432 k-points, spin-polarised): 32 s on 4 vCPUs (Intel Xeon).", "r²SCAN+U single point with band energies, 3 runs (10 atoms, 432 k-points, spin-polarised): from 14 s (bands at 13 k-points) to 18 s (bands at 249 k-points) on 16 vCPUs, summing to 49 s.", "r²SCAN+U single point with band energies (10 atoms, 432 k-points, bands at 18 k-points, spin-polarised): 1.7 min on 4 vCPUs (Intel Xeon).", "r²SCAN+U single point with Berry-phase polarisation, 14 runs (10 atoms, 8×8×8 k-mesh, spin-polarised): 11 to 36 s each on 16 vCPUs (Intel Xeon), summing to 5.1 min.", "r²SCAN+U single point with Berry-phase polarisation, 3 runs (10 atoms, 8×8×8 k-mesh, spin-polarised): 43 to 65 s each on 16 vCPUs (Intel Xeon), summing to 2.7 min.", "r²SCAN+U single point with Berry-phase polarisation (10 atoms, 8×8×8 k-mesh, spin-polarised): 2.3 min on 4 vCPUs (Intel Xeon).", "Together these used 2.8 vCPU-hours."]}}